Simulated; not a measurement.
{"step": "Al(acac)(CH3)2* → Al(acac)(CH3)* + CH3*", "abbreviations": {"acac": "acetylacetonate, C5H7O2"}, "face": "Rh(211)", "about": "Part of a network of reactions for the thermal atomic layer deposition of Rh on itself. The slab was cut from the crystal at rev-vdW-DF2's lattice (a = 3.811 Å), and is 8.4 Å thick, with its lowest 50% of atoms held. It has (111) terraces three atoms wide, between (100) steps. In rev-vdW-DF2's tests of this slab with Cl, CO and an adatom, a finer k-mesh than the energies' moved an energy of adsorption by up to 0.02 eV (1.3%), a wider cell (where the site was the same) by 0.006 eV (0.4%), and more held layers by 0.03 eV (1.7%), where the percentages are of those energies' mean size. The clean slab has no moment in rev-vdW-DF2, but r²SCAN+rVV10 has a magnetic state that is 2 meV an atom lower, which isn't used.", "method": "Plane-wave PAW DFT in our DFT code. rev-vdW-DF2 made the structures and vibrations, from starts that learned potentials proposed, and r²SCAN+rVV10, optB88-vdW and RPBE are single points on those structures. optB88-vdW is close kin to rev-vdW-DF2, so their agreement shows little, and RPBE has no dispersion, so it binds large fragments too weakly. A star marks what is adsorbed. Each fragment is alone in its cell on a clean face, where a film that grows is crowded and rough. Energies are electronic, with no zero-point energy unless they say so. The slab is Rh120, with its lowest 60 atoms held, in a cell of 1.78 nm² by 27.5 Å, with a dipole correction. Its k-mesh is 2×2 shifted for structures and 2×2 shifted for energies, which are extrapolated from a Gaussian smearing of 0.2 eV. Each energy had a search for lower electronic states. rev-vdW-DF2's also tested for a magnet, and the other methods have spin only where it found one. Wavenumbers are with the slab held still, so by the reduced mass the stretch of a bond to one of its atoms is too low, by up to about half where that atom is much the lighter. Reactants and products are each at their lowest found, and apart, from runs that aren't among those timed here. Free molecules and solids were relaxed in rev-vdW-DF2 too, in cells and meshes of their own, and each method has one cutoff for them and the slab. Atoms count as bonded within 1.22 times the sum of their covalent radii plus 0.1 Å, and hollows of different stacking aren't told apart.", "search": "The learned potential PET-MAD began 18 scans and 40 guesses with the bonds half made, and refined the lowest, which it also tried at 24 other places. Another learned potential climbed from 32 copies of the lowest tops. DFT tried 3 of the lowest paths, and a lower one may exist. Moves between sites and conformers are taken to be faster than the step. One calculator jumped between all these structures, which is the likely cause of any warning on its trajectory's energy.", "known_errors": ["Against 15 barriers of small molecules on Ru, Rh, Ir and NiAl, derived from measurements (three are those of functionals that match molecular beams, one of them RPBE), the mean absolute error was 0.41 eV (46% of the mean size) in rev-vdW-DF2, 0.50 (55%) in r²SCAN+rVV10, 0.35 (39%) in optB88-vdW and 0.16 (18%) in RPBE. On average rev-vdW-DF2 put the 7 from the gas 0.56 eV (77%) too low, the 5 splittings on the surface 0.29 eV (31%) too low and the 3 recombinations 0.28 eV (22%) too high. In rev-vdW-DF2, 29 differences between them of over 0.2 eV (0.87 on average) were 58% off, and 86% had the right sign. So rev-vdW-DF2 missed our pass mark (0.2 eV and 25%, with differences under 50% off and 85% right in sign). RPBE met it. Trends between faces are barely tested. No measured case had a halogen, a precursor or a large ligand, or was on Mo or a silicide.", "In all 26 whole reactions that were checked against tabulated enthalpies (of metal halides, carbonyls and RuO₄), all four methods put the way from the gaseous precursor to the film too far uphill, by a mean 1.6 to 1.9 eV a molecule (47% to 57% of the mean size). Their spread doesn't show this error, and how it's shared among the steps is unknown.", "A random 162 steps were searched again on PET-MAD alone, about three times as hard and from another seed. In rev-vdW-DF2 its top was over 0.1 eV lower (about 14% of a typical barrier) in 24, and that much higher in 11. Only 10 of the lower ones were converged saddles that lead to the products, and those were at most 0.5 eV lower.", "As a test of the program alone, VASP made r²SCAN+rVV10 single points on the same structures for 1099 steps of smaller fragments without spin. Its barriers differed from our DFT code's by a mean 0.004 eV (0.6% of their mean size), and by at most 0.03."], "outcome": "The top is a saddle that was converged on DFT's forces, with a negative curvature along its mode. DFT relaxations from its two sides gave the structures before and after it. Those could stop at 0.05 eV/Å, so either may be a shelf and no true minimum. The Al–C distance is already 2.75 Å in the minimum before this saddle, which is past what counts as a bond. ", "top_above_the_reactants_eV": {"r²SCAN+rVV10": 0.02, "optB88-vdW": -0.01, "RPBE": 0.05}, "top_above_the_free_molecule_eV": {"rev-vdW-DF2": -2.28, "r²SCAN+rVV10": -2.82, "optB88-vdW": -2.17, "RPBE": 0.24, "range": "3.06 eV, 163% of their mean size (0.65 eV without RPBE)", "signs": "differ, but only by RPBE's"}, "reaction_energy_eV": {"rev-vdW-DF2": -1.26, "r²SCAN+rVV10": -1.36, "optB88-vdW": -1.13, "RPBE": -1.23, "range": "0.23 eV, 18% of their mean size (0.23 eV without RPBE)", "signs": "agree"}, "rates": {"about": "By transition-state theory, at kT/h over the highest in free energy of the top and the two sides, with no tunnelling, diffusion or count of equivalent paths. Where two fragments meet, a constant is per site, and is to be multiplied by both coverages. The adsorbate's atoms vibrate harmonically on a rigid slab, with imaginary modes and those under 50 cm⁻¹ raised to that, which understates the entropy of what is loosely bound.", "°C": [200, 300, 400], "forward": {"rev-vdW-DF2_zero_point_change_to_the_top_eV": -0.05, "rev-vdW-DF2_prefactor_over_the_top_at_300_°C_per_s": "2.1e+12", "log10_rate_constant_per_s": {"rev-vdW-DF2": [13.0, 13.1, 13.1], "r²SCAN+rVV10": [12.7, 12.7, 12.6], "optB88-vdW": [13.0, 12.9, 12.8], "RPBE": [12.4, 12.4, 12.4], "range": [0.6, 0.7, 0.7], "range_without_RPBE": [0.3, 0.4, 0.5]}}, "backward": {"rev-vdW-DF2_zero_point_change_to_the_top_eV": -0.04, "rev-vdW-DF2_prefactor_over_the_top_at_300_°C_per_s": "2.9e+13", "log10_rate_constant_per_s": {"rev-vdW-DF2": [0.5, 3.0, 4.7], "r²SCAN+rVV10": [-0.9, 1.6, 3.4], "optB88-vdW": [1.8, 3.9, 5.3], "RPBE": [0.2, 2.6, 4.2], "range": [2.7, 2.3, 1.9], "range_without_RPBE": [2.7, 2.3, 1.9]}}, "from_the_gas": {"about": "Of an ideal gas that is trapped at every collision, and then either leaves or takes this step, on 15 sites a nm².", "collisions_per_site_and_s_at_10_Pa": [6500.0, 5900.0, 5400.0], "log10_chance_per_collision": {"rev-vdW-DF2": [0.0, 0.0, 0.0], "r²SCAN+rVV10": [0.0, 0.0, 0.0], "optB88-vdW": [0.0, 0.0, 0.0], "RPBE": [-8.9, -8.5, -8.2], "range": [8.9, 8.5, 8.2], "range_without_RPBE": [0.0, 0.0, 0.0]}}}, "in_rev-vdW-DF2": {"apart": {"Al(acac)(CH3)2*": "Al to 4 Rh; C to 1 Rh (×4); H to 1 Rh; O to 1 Rh", "Al(acac)(CH3)*": "Al to 5 Rh; C to 1 Rh (×4); O to 1 Rh", "CH3*": "C to 2 Rh; H to 1 Rh"}, "along_the_path": {"before": {"eV_against_the_top_on_the_structures_mesh": -0.05, "parting_Al1–C6_Å": 2.75, "bonded": "Al to 2 Rh; C to 2 Rh; H to 1 Rh; C to 1 Rh (×3); O to 1 Rh"}, "top": {"eV_against_the_top_on_the_structures_mesh": 0.0, "parting_Al1–C6_Å": 2.98, "bonded": "Al to 2 Rh; C to 2 Rh; H to 1 Rh; C to 1 Rh (×3); O to 1 Rh"}, "after": {"eV_against_the_top_on_the_structures_mesh": -0.4, "parting_Al1–C6_Å": 3.52, "bonded": "Al to 2 Rh; C to 2 Rh; H to 1 Rh; C to 1 Rh (×3); O to 1 Rh"}}, "at_the_top": {"bonds_to_the_slab_Å": {"Al1–Rh(s)": [2.6, 2.7], "C6–Rh(s)": [2.15, 2.35], "H9–Rh(s)": [1.94], "C14–Rh(s)": [2.3], "C16–Rh(s)": [2.17], "C18–Rh(s)": [2.18], "O23–Rh(s)": [2.18]}, "own_bonds_Å": {"Al1–C2": 1.96, "C6–H9": 1.19, "C10–C14": 1.5, "Al1–O15": 1.82, "C14–O15": 1.33, "C14–C16": 1.44, "C16–C18": 1.46, "C18–C19": 1.5, "Al1–O23": 1.87, "C18–O23": 1.36}, "bader_charge_e": 0.18, "bader_charges_e": {"Al1": 2.28, "C2": -0.71, "C6": -0.31, "C10": 0.02, "C14": 0.61, "O15": -1.29, "C16": -0.1, "C18": 0.52, "C19": 0.03, "O23": -1.2}, "work_function_eV": {"clean": 5.14, "with_it": 4.7}, "d_band_centre_of_the_bonded_atoms_when_clean_eV": -1.71, "largest_move_of_a_slab_atom_Å": 0.16, "wavenumbers_cm-1": "252i 45 65 67 77 104 114 126 151 171 177 187 206 219 253 271 313 333 347 356 366 376 430 477 501 570 591 617 627 651 670 677 804 852 871 961 981 993 995 1098 1123 1173 1216 1232 1257 1312 1326 1342 1348 1389 1400 1401 1406 1408 1413 1433 1942 2896 2909 2909 2918 2965 2974 2988 2995 2999 3001 3017 3047", "structure_Å": "Al1 0.00 0.00 1.88; C2 -1.14 -1.31 2.77; H3 -0.55 -2.21 3.02; H4 -1.54 -0.90 3.72; H5 -1.99 -1.65 2.16; C6 -2.37 1.41 0.74; H7 -2.41 0.47 1.31; H8 -1.95 2.23 1.35; H9 -3.52 1.72 0.77; C10 0.90 3.87 2.90; H11 1.72 4.54 2.57; H12 0.91 3.83 4.00; H13 -0.07 4.30 2.59; C14 1.06 2.48 2.35; O15 0.06 1.66 2.63; C16 2.36 2.00 1.96; H17 3.20 2.70 2.01; C18 2.73 0.59 1.95; C19 4.15 0.20 2.27; H20 4.31 0.31 3.36; H21 4.35 -0.84 1.99; H22 4.86 0.86 1.75; O23 1.80 -0.36 2.22; Rh(s) -0.57 0.69 -0.57; Rh(s) 1.98 -0.19 0.06; Rh(s) -2.92 1.60 -1.33; Rh(s) -5.21 1.13 0.02; Rh(s) 1.39 2.49 0.08"}}, "notes": ["Whatever has over nine atoms other than H is in a wider cell than the rest. Each energy is taken against its own cell's clean slab.", "In RPBE the reactant lies above the free molecule at this structure, so that method's rates here mean little.", "No barrier was sought between the gas and its adsorbed state.", "In rev-vdW-DF2 the top lies below the reactants or the products, so the barrier is only the rise to the higher of those."], "run_times": ["a search for a fragment's poses with the learned potential PET-MAD (143 atoms): 1,617 s on 16 vCPUs (AMD EPYC).", "a search for a step's saddles with the learned potential PET-MAD (143 atoms): 2,601 s on 16 vCPUs (AMD EPYC).", "rev-vdW-DF2 search for a saddle and its ends in our DFT code, with the learned potential PET-MAD choosing the steps, 5 runs (143 atoms): 1,447 to 4,399 s each on 16 vCPUs (AMD EPYC, Intel Xeon).", "rev-vdW-DF2 relaxation of a slab in our DFT code (120 atoms): 124 s on 16 vCPUs (AMD EPYC).", "rev-vdW-DF2 single point on a slab in our DFT code, with a search for lower electronic states, 3 runs (120 to 143 atoms): 92 to 1,643 s each on 16 vCPUs (AMD EPYC, Intel Xeon).", "r²SCAN+rVV10 single point on a slab in our DFT code, with a search for lower electronic states, 2 runs (120 to 143 atoms): 231 to 405 s each on 16 vCPUs (AMD EPYC).", "optB88-vdW single point on a slab in our DFT code, with a search for lower electronic states, 2 runs (120 to 143 atoms): 150 to 185 s each on 16 vCPUs (AMD EPYC, Intel Xeon).", "RPBE single point on a slab in our DFT code, with a search for lower electronic states, 2 runs (120 to 143 atoms): 76 to 128 s each on 16 vCPUs (AMD EPYC).", "searches for saddles and their ends with a learned potential, and not DFT (143 atoms): 29 s on one shared H100.", "rev-vdW-DF2 force constants of an adsorbate by finite differences in our DFT code, 4 runs (143 atoms): 2,082 to 6,862 s each on 16 vCPUs (AMD EPYC, Intel Xeon)."]}